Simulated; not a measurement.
{"formula": "FeSi", "space_group": "P2_13", "property": "the optical frequencies, with the atoms that move in each", "method": {"name": "lattice dynamics at Γ, starting from the crystal as relaxed in HSEsol", "program": "Our DFT code for the ground state", "in_general": "The harmonic frequencies at the zone centre of the primitive cell are calculated in the ground state's own method and magnetic order, for a metal or an insulator. They leave out the longitudinal shift, anharmonicity and the rest of the zone, so they can't show that a crystal is stable. Against 15 or more crystals' measurements, r²SCAN's and HSE06's highest frequency was typically 2 or 3% off, more if soft. Our DFT code gives the force constants, or VASP the forces on displaced atoms, from which our own scripts take them. The scripts impose the crystal's symmetry and the acoustic sum rule, and find the modes."}, "structure": {"cell": {"a": 4.452}, "sites": [["Fe", "4a", 0.111, 0.111, 0.111], ["Si", "4a", 0.404, 0.404, 0.404]], "relaxed_in": "HSEsol", "starting_structure": "a calculated one from the Materials Project"}, "values": {"lowest_optical_vibration_at_Γ_in_cm⁻¹": null, "highest_vibration_at_Γ_without_the_longitudinal_shift_in_cm⁻¹": null}, "notes_on_the_results": {"notes": ["Optical vibrations: no result. Its electrons found their state only from a start with a U, so the response's own runs could settle in another."]}}